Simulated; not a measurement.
{"formula": "DyAu3Al7", "space_group": "R-3c", "property": "electric field gradients and quadrupole couplings", "method": {"name": "r²SCAN", "program": "our DFT code", "known_error": "These runs use's own PAW data, which differ from the ground state's."}, "notes": ["The gradients are for atoms at rest. Vzz is the tensor's principal value of largest size. A coupling is the size of eQVzz/h, for the isotope's tabulated quadrupole moment Q (Stone, IAEA, INDC(NDS)-0833, 2021). A site's number counts its element's sites in the structure's order.", "Spin–orbit coupling is left out, which can move the gradients at and beside Au. In our tests it moved some heavy elements' by next to nothing, and Bi's in Bi₂Se₃ by over half.", "In our tests on five metals of lanthanides with 4f in the core, each relaxed in both codes, our DFT code's and VASP's gradients at atoms other than the lanthanide and Pt differed by up to a quarter, and small ones and their asymmetries by more.", "Any hyperfine field from the 4f moments of Dy is left out.", "The remaining notes are on the crystal's structure and ground state.", "Dy is calculated as trivalent, with its 4f electrons held in the core, so their moment and levels are left out. Its PAW file is pslibrary's, regenerated with an added f projector that was set by agreement with VASP.", "The ground state's values with spin–orbit coupling are our DFT code's without it, plus the changes that VASP finds in r²SCAN, since our DFT code can't add it with our PAW files that hold 4f electrons in the core."], "caution": "Some of these results are doubtful; see the notes after them.", "values": {"sites": {"Dy": {"Vzz_1e21_V_per_m2": null}, "Au": {"Vzz_1e21_V_per_m2": -6.04, "asymmetry": 0.86, "Vzz_axis": "along c", "isotope": "197Au", "quadrupole_coupling_size_MHz": 79.9, "highest_NQR_line_MHz": 44.6}, "Al1": {"Vzz_1e21_V_per_m2": -0.64, "asymmetry": 0.0, "isotope": "27Al", "quadrupole_coupling_size_MHz": 2.25, "highest_NQR_line_MHz": 0.676}, "Al2": {"Vzz_1e21_V_per_m2": 2.25, "asymmetry": 0.53, "isotope": "27Al", "quadrupole_coupling_size_MHz": 7.98, "highest_NQR_line_MHz": 2.28}}}, "structure": {"cell": {"a": 8.048, "c": 20.946}, "sites": [["Dy", "6b", 0, 0, 0], ["Au", "18e", 0.3251, 0, 0.25], ["Al", "6a", 0, 0, 0.25], ["Al", "36f", 0.01, 0.205, 0.1371]], "relaxed_in": "r²SCAN", "starting_structure": "a measured one from the Crystallography Open Database"}, "ground_state": {"method": "r²SCAN", "program": "our DFT code", "energy_above_hull_meV_per_atom": 0, "magnetic_order_without_4f_moments": "none"}, "notes_on_the_results": {"notes": ["In 10²¹ V/m², Vzz comes out as +3.29 (asymmetry 0.00) at Dy. That isn't given as a value, since the 4f electrons are frozen as a round shell, which leaves out their own gradient.", "At Au, a coarser mesh of k-points changes the gradient by 8%.", "By Löwdin's projections in our DFT code, Au's d orbitals hold 9.49 electrons, and dxy + dx²−y² − (dxz + dyz)/2 − dz² is 0.00, with z along the axis of Vzz. These counts move charge from anions to cations, so they compare only between sites with like neighbours, and to about 0.03 electron. A positive imbalance makes Vzz more positive, but uneven p orbitals, which aren't counted, often outweigh it.", "The gradient at Au is less sure than the known error says. Those of linear gold(I) were 11 to 38% too small, and those of square-planar gold(III) up to 1.9 mm/s off, most of all where the measured one is near zero.", "At Al1 and Al2, a coarser mesh of k-points may change the gradient by up to a quarter, or by 0.04 × 10²¹ V/m² where it is small.", "Where the asymmetry is near 1, Vzz's sign and axis say little."]}, "run_times": {"this_property": ["Our DFT code, r²SCAN single point with electric field gradients (22 atoms, 8×8×8 k-mesh): 97 s on 4 vCPUs (Intel Xeon).", "Our DFT code, r²SCAN single point with electric field gradients on a coarser k-mesh as a check (22 atoms, 6×6×6 k-mesh): 33 s on 4 vCPUs (Intel Xeon).", "Our DFT code, r²SCAN single point (22 atoms, 6×6×6 k-mesh): 17 s on 16 vCPUs (AMD EPYC).", "Together these used 13 vCPU-minutes."]}}